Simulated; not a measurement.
{"formula": "Ba3Zn5In2O11", "space_group": "F-43m", "property": "piezoelectric response", "method": {"name": "r²SCAN, from the Berry phases and stresses of strained cells, the Born charges and the vibrations at Γ, at 0 K", "program": "dft", "known_error": "In our tests of r²SCAN on three crystals like wurtzite, d₃₃ was 2 to 20% from the measured one, and a soft crystal's coefficients, or those whose electrons' and atoms' parts largely cancel, can be much further off."}, "notes": ["The coefficients are the independent ones of one domain, in Voigt's notation, with x along a and y in the plane of a and b. e is for a held strain, and d for a free crystal. Both change sign in the inverted crystal.", "The remaining notes are on the crystal's structure and ground state.", "The gap of an oxide of Zn, Cd, In or tetravalent Sn in r²SCAN is often half the real one."], "structure": {"cell": {"a": 13.357}, "sites": [["Ba", "24f", 0.2061, 0, 0], ["Zn", "16e", 0.4169, 0.4169, 0.4169], ["Zn", "24g", 0.0818, 0.25, 0.25], ["In", "16e", 0.6651, 0.6651, 0.6651], ["O", "4a", 0, 0, 0], ["O", "4b", 0.5, 0.5, 0.5], ["O", "16e", 0.1584, 0.1584, 0.1584], ["O", "16e", 0.8315, 0.8315, 0.8315], ["O", "48h", 0.1656, 0.1656, 0.5024]], "relaxed_in": "r²SCAN", "starting_structure": "a measured one from the Crystallography Open Database"}, "values": {"largest_longitudinal_e_C_per_m2": 0.46, "largest_longitudinal_d_pC_per_N": 3.9, "largest_shear_d_pC_per_N": 6.7, "size_of_hydrostatic_d_pC_per_N": 0.0, "largest_longitudinal_g_mV_m_per_N": 29.3, "largest_thickness_coupling_k2_percent": 0.8, "largest_shear_thickness_coupling_k2_percent": 2.0, "largest_clamped_film_e31f_C_per_m2": 0.41, "largest_harvesting_figure_GPa": 1.3, "e_C_per_m2": {"e14": 0.4}, "d_pC_per_N": {"d14": 6.7}, "elastic_constants_GPa": {"C11": 157, "C12": 90.7, "C44": 59.4}}, "ground_state": {"method": "r²SCAN", "program": "dft", "energy_above_hull_meV_per_atom": 0, "magnetic_order": "none"}, "notes_on_the_results": {"notes": ["The longitudinal e is largest in size along [111], at +0.46 C/m². Of that, −0.31 comes from the electrons with the atoms held, and +0.77 from the atoms' shifts.", "A plate's most nearly longitudinal thickness vibration has a coupling k² of up to 0.8%, with the plate's normal along [111]. Along it, the static permittivity with the cell held is 14.6, and the stiffness against stretching is 192 GPa. A shear thickness vibration's k² is up to 2.0%, with the normal along [110]. Its motion is along (x, y, z) = (0.00, 0.00, 1.00), with an e of 0.40 C/m² in size and a stiffness at zero field of 59.4 GPa. The static permittivity along that normal is 14.6.", "In a film that its substrate holds in the plane, the transverse coefficient e₃₁,f, which is the charge on its faces for a stretch in the plane, is up to 0.41 C/m² in size, with the film's normal along (x, y, z) = (0.55, 0.55, 0.64). With that normal, e₃₁,f is −0.41 C/m² for a stretch along (x, y, z) = (0.71, −0.71, 0.00), against −0.38 for one across that. Of the −0.41, +0.27 comes from the electrons with the atoms held, and −0.68 from the atoms' shifts. The harvesting figure e₃₁,f²/ε is up to 1.3 GPa, with the normal along (x, y, z) = (0.55, 0.55, 0.64), where the film's relative permittivity is 14.8.", "In size, the largest longitudinal d is 3.9 pC/N, along [111]. The largest voltage coefficient g of a plate with electrodes on its faces, which is d over the free crystal's permittivity, both along its normal, is 29.3 mV m/N, along [111]. The largest shear coefficient of any cut is 6.7 pC/N in size, with the field along [001], and the shear in the plane normal to the field. The crystal isn't polar, so an equal pressure on all sides gives no polarisation."]}, "run_times": {"this_property": ["r²SCAN DFPT Γ-point phonons, permittivity and Born charges with their ground state (42 atoms, 3×3×3 k-mesh, further k-points of its own for the field's response): 3.5 min on 16 vCPUs (AMD EPYC).", "r²SCAN single point with Berry-phase polarisation, 3 runs (42 atoms, 3×3×3 k-mesh): 3.0 to 5.7 min each on 4 vCPUs (AMD EPYC), summing to 14 min.", "Together these used 1.9 vCPU-hours."]}}